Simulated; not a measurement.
{"formula": "VZn6", "space_group": "Fm-3m", "property": "electric field gradients and quadrupole couplings", "method": {"name": "r²SCAN", "program": "dft", "known_error": "In our tests on 74 crystals, none a known magnet or with a U, 83 quadrupole couplings lay typically 10% from the measured ones, but small ones can be far off, and in four salts with nearly degenerate d orbitals Fe's Mössbauer splittings were mostly 1.6 to 3 times too large."}, "notes": ["The gradients are for atoms at rest. Vzz is the tensor's principal value of largest size. A coupling is the size of eQVzz/h, for the isotope's tabulated quadrupole moment Q (Stone, IAEA, INDC(NDS)-0833, 2021).", "The gradients are those of the magnetic state, whose order, uneven filling of the orbitals or slight distortion can give a site a gradient or an asymmetry that the structure's symmetry forbids. Where it makes a site's atoms differ, the largest is given. An NQR line leaves out the hyperfine field of that order, which would split it.", "The remaining notes are on the crystal's structure and ground state.", "r²SCAN can give a metal moments that are too large, or that the real one lacks, and can choose the wrong order."], "structure": {"cell": {"a": 7.578}, "sites": [["V", "4a", 0, 0, 0], ["Zn", "24d", 0, 0.25, 0.25]], "relaxed_in": "r²SCAN", "starting_structure": "a calculated one, made by putting other elements into a structure from the Materials Project or the Crystallography Open Database and relaxing it with the learned potential PET-OMat"}, "values": {"sites": {"V": {"Vzz_1e21_V_per_m2": 0.0}, "Zn": {"Vzz_1e21_V_per_m2": -8.45, "asymmetry": 0.52, "Vzz_axis": "along ⟨110⟩ (towards a neighbouring V)", "isotope": "67Zn", "quadrupole_coupling_size_MHz": 24.9, "highest_NQR_line_MHz": 7.14}}}, "ground_state": {"method": "r²SCAN", "program": "dft", "energy_above_hull_meV_per_atom": 44, "magnetic_order": "ferromagnetic"}, "run_times": {"this_property": ["r²SCAN single point with electric field gradients (7 atoms, 15×15×15 k-mesh, spin-polarised): 20 s on 16 vCPUs (AMD EPYC).", "r²SCAN single point with electric field gradients (7 atoms, 12×12×12 k-mesh, spin-polarised): 64 s on 4 vCPUs (AMD EPYC).", "Together these used 9.6 vCPU-minutes."]}}